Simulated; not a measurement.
{"formula": "GdH2", "space_group": "Fm-3m", "property": "plasma frequency and Fermi velocity", "method": {"name": "r²SCAN", "program": "The DFT code and BoltzTraP2 26.3.1", "known_error": "In our tests on 28 metals, its plasma frequencies missed the measured ones by 13% in the median and were mostly too high, most of all in the magnets Fe and FeSn, at 1.7 and 2.6 times the measured."}, "notes": ["BoltzTraP2 interpolated the bands from 290 irreducible k-points. The sums over the Fermi surface are at 300 K, without spin–orbit coupling, averaged over magnetic domains. The plasma frequency is Drude's, unscreened. All electrons are taken to have one mean free path λ, which isn't calculated. Correlations that make electrons heavier are left out.", "These are the figures of the magnetic order that is given, and can change much with that order.", "The remaining notes are on the crystal's structure and ground state.", "r²SCAN can choose the wrong magnetic order in a metal."], "caution": "The crystal's structure or ground state is in some doubt; see the notes after the results.", "values": {"plasma_frequency_eV": 3.63, "rms_fermi_velocity_1e5_m_per_s": 5.1, "resistivity_times_mean_free_path_1e-16_ohm_m2": 19.6}, "structure": {"cell": {"a": 5.288}, "sites": [["Gd", "4a", 0, 0, 0], ["H", "8c", 0.25, 0.25, 0.25]], "relaxed_in": "r²SCAN", "starting_structure": "a measured one from the Crystallography Open Database"}, "ground_state": {"method": "r²SCAN", "program": "dft", "energy_above_hull_meV_per_atom": 0, "magnetic_order": "antiferromagnetic"}, "notes_on_the_results": {"notes": ["On their own k-mesh, these sums have 0.24 states per eV and atom at the Fermi level.", "The remaining notes are on the crystal's structure and ground state.", "In its magnetic order, a distortion strains the crystal by up to 0.3%, which is averaged out in the structure that is given."]}, "run_times": {"this_property": ["r²SCAN single point with band energies, 3 runs (6 atoms, 2,916 k-points, spin-polarised): from 10 s (bands at 320 k-points) to 12 s (bands at 132 k-points) on 16 vCPUs (AMD EPYC), summing to 33 s.", "BoltzTraP2, band interpolation and Boltzmann transport, 2 runs (6 atoms, 4 bands): 5 s (132 irreducible k-points) and 5 s (290 irreducible k-points) on 4 vCPUs (Intel Xeon).", "Together these used 9.5 vCPU-minutes."]}}